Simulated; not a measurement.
{"material": "amorphous SiO₂/largely crystalline HfO₂ with an oxide layer of Mg, at 10.9×10¹⁴ cations/cm²", "family": "thinner and thicker dipole layers between amorphous silica and largely crystalline hafnia", "design": {"dopant": "Mg", "codopant": null, "share": 50, "cations": 12}, "added_cations_1e14_per_cm2": {"Mg": 10.88}, "method": "Learned potentials made this structure. NEP89 quenched the two films, and PET-MAD relaxed them, and then, with every mass set to 25 u, melted the middle of the stack at 5000 K, held it at 3200 K for 4.5 ps, cooled it to 1400 K in 9 ps and then to 100 K, and relaxed it. r²SCAN at 500 eV (PAW, Γ point, dipole correction) then relaxed it for up to 12 steps, towards 0.12 eV/Å. Atoms tagged 0 stayed where the potentials put them, and those tagged 2 moved as one body. The undoped stacks' and crystalline oxides' values were calculated beforehand in the DFT code, with the same PAW files. A threshold shift is the vacuum step of a blank, which is the same stack with a layer of HfO₂, less this stack's. The blank's layer has as many cations as this one. What HSE06 adds to the blank is taken from a blank with eight. No cell was tested for whether bonds still join the silica to the hafnia.", "check_against_measurements": "At this dose the method failed its check. With La, Al and Y, mean shifts from the blank were 0.37 V off, where predicting no shift gives 0.29, though the three came out in the measured order. From the stack with no layer, which wasn't the check's zero, they were 0.20 V off. The measured values were interpolated or scaled from other doses, and the other elements and quantities are unchecked at this one. Measured with Mg alone, in other stacks: −0.2 V (Ritzenthaler et al., ICICDT 2015) and −0.5 V (Sato et al., VLSI Symposium 2008), both at unknown doses.", "limits": "There is no silicon channel, gate metal or fixed charge, and the layer was put at the interface by hand. The potentials have no explicit long-range electrostatics. PET-MAD's energies favour large dipoles more than r²SCAN's do, so it probably exaggerates differences between layers. The slab's free faces can set its gap. The melt's height is fixed by an assumed volume for each oxide, which the added thickness mostly repeats.", "note": "This is one small glass. Its step scatters from glass to glass by 0.6 to 1.2 V, depending on the layer, so only the mean of many is a prediction. A state's shares are as the DFT code divides it among the atoms, and another division would give other shares.", "zero_of_the_shifts": "The blank only adds HfO₂ to HfO₂, which should shift nothing, yet its vacuum step lies 0.41 ± 0.05 V from that of the stack with no layer, for an unknown cause. So the zero of these shifts is unsure by about that much, and those from the blank were mostly more negative than the measured ones.", "threshold_shift_of_all_cells_V": {"mean": -0.498, "standard_error": 0.091, "cells": 128, "mean_from_the_stack_with_no_layer": -0.088}, "r2SCAN": {"vacuum_step_hafnia_less_silica_eV": -0.883, "slab_gap_eV": 4.18, "highest_filled_state_shares": {"Si": 0.0, "O": 0.95, "Hf": 0.03, "Mg": 0.02}, "lowest_empty_state_shares": {"Si": 0.07, "O": 0.6, "Hf": 0.09, "Mg": 0.24}, "threshold_shift_V": -0.969, "largest_force_left_eV_per_angstrom": 0.097, "dopants": {"Mg": {"effective_coordination_number": 4.2, "oxygen_bond_angstrom": 2.03, "share_of_its_oxygens_on_Si": 0.46, "share_of_its_oxygens_on_Hf": 0.54}}, "Si_O_Si_bridges": 42, "oxygens_on_one_Si": 12, "O_O_bonds": 0}, "structure_from_the_learned_potentials": {"cell_angstrom": [10.5, 10.5, 29.0], "elements": "Si O O O O O O Si O Si O O Si O Si Si O O O O O O O Si O Si Si Si O Si O O Si O Si O O O Si Si O O O O O O Si Si O O O O O O Si Si O O O O O Si Si O O O O Si O Si O Si Hf O O Hf O O Hf Hf Hf O O Hf O O Hf O O O O O O Hf Hf O O Hf O O O O O O O O Hf O O Hf O O Hf Hf O O Hf O O O O O O Hf O Hf O O O Hf O O O Hf Hf Hf Hf O O O O O Hf Hf O O Mg O O O Mg Mg Mg Mg Mg Mg O O Mg Mg Mg O O Mg O Mg O O", "tags": "111010101010111010011001010101100011111010010110000111001101001101000001211112221112221121212212111211121112221221221211222121111212212121212222111111111111111111111111", "positions_angstrom": [[7.077, 4.463, 12.183], [0.031, 9.491, 11.713], [1.911, 8.89, 17.912], [4.388, 4.452, 6.319], [2.631, 8.723, 12.059], [7.135, 4.186, 6.252], [2.899, 3.002, 12.123], [8.097, 5.47, 6.627], [5.604, 3.944, 12.126], [2.338, 1.19, 6.063], [6.596, 1.233, 10.068], [5.652, 2.505, 7.696], [5.3, 7.145, 9.862], [6.882, 6.651, 10.082], [8.531, 4.282, 14.714], [0.326, 8.301, 8.688], [4.263, 7.002, 13.109], [5.387, 7.601, 8.297], [7.51, 8.94, 7.23], [6.808, 0.668, 12.702], [7.39, 8.113, 14.365], [2.685, 3.723, 8.031], [7.8, 0.941, 7.821], [1.782, 3.403, 13.335], [9.202, 10.196, 5.675], [7.572, 0.654, 11.257], [0.176, 9.542, 6.006], [4.208, 8.365, 12.23], [9.549, 5.746, 5.926], [3.146, 1.623, 11.308], [9.066, 7.519, 12.334], [5.148, 8.707, 6.035], [6.307, 1.23, 8.468], [0.181, 9.492, 7.62], [1.571, 9.508, 11.137], [6.995, 6.007, 12.806], [9.602, 8.039, 9.724], [4.199, 6.117, 10.35], [7.331, 5.269, 9.368], [5.132, 10.328, 6.291], [8.182, 3.761, 13.194], [1.743, 5.409, 6.091], [5.978, 4.854, 8.533], [2.22, 4.97, 13.406], [0.517, 6.892, 7.898], [3.502, 1.871, 9.76], [8.104, 6.95, 13.499], [0.481, 6.482, 6.324], [0.49, 7.967, 5.538], [2.345, 2.781, 5.606], [3.814, 0.568, 5.746], [5.08, 8.462, 10.878], [1.548, 8.843, 9.668], [0.39, 2.85, 12.704], [2.765, 4.144, 6.461], [6.256, 7.944, 6.966], [7.87, 4.366, 10.666], [4.9, 9.389, 13.401], [8.501, 5.274, 8.203], [4.342, 0.865, 12.024], [6.557, 0.323, 5.628], [7.849, 10.387, 6.559], [5.3, 0.531, 13.27], [7.935, 9.574, 11.015], [1.267, 0.123, 5.434], [0.978, 2.629, 9.673], [5.297, 0.058, 7.917], [2.272, 2.344, 8.776], [1.971, 1.234, 7.647], [5.749, 4.013, 7.142], [7.004, 6.656, 6.347], [9.213, 8.629, 11.171], [10.021, 2.21, 23.131], [4.462, 6.791, 15.826], [4.736, 3.723, 19.427], [0.618, 5.79, 19.429], [9.753, 2.312, 17.754], [3.623, 3.959, 23.558], [2.18, 7.458, 22.036], [4.771, 5.707, 23.124], [3.194, 4.076, 18.153], [7.557, 9.185, 18.011], [4.302, 5.969, 18.425], [10.019, 5.71, 23.14], [6.021, 5.708, 21.539], [6.063, 0.457, 23.505], [0.594, 2.231, 19.411], [1.94, 4.043, 19.9], [8.871, 7.461, 23.566], [1.738, 7.46, 15.656], [8.874, 0.466, 23.566], [1.974, 0.436, 19.718], [8.872, 3.958, 23.561], [4.77, 9.205, 23.13], [0.553, 9.315, 19.433], [0.77, 9.203, 21.554], [7.299, 4.069, 19.873], [8.524, 3.947, 18.214], [7.208, 3.984, 15.626], [0.814, 3.961, 23.504], [6.978, 7.328, 19.812], [4.147, 3.872, 16.411], [9.938, 3.964, 19.66], [3.298, 9.206, 21.742], [9.92, 0.544, 19.742], [10.267, 10.086, 17.527], [0.942, 9.417, 16.035], [8.55, 2.211, 21.742], [0.814, 0.46, 23.504], [7.436, 7.46, 22.032], [7.174, 2.343, 17.941], [3.622, 7.458, 23.557], [10.021, 9.209, 23.141], [5.935, 5.568, 19.506], [8.549, 9.212, 21.755], [3.295, 5.708, 21.741], [8.461, 0.56, 18.088], [0.777, 2.209, 21.549], [4.472, 8.79, 18.085], [7.243, 0.549, 19.842], [0.769, 5.712, 21.552], [3.301, 2.207, 21.748], [6.064, 3.964, 23.504], [5.74, 1.937, 19.399], [3.623, 0.456, 23.56], [3.202, 7.33, 17.44], [10.334, 10.25, 14.567], [1.896, 2.514, 17.758], [1.843, 5.653, 17.725], [7.437, 0.461, 22.038], [1.867, 7.387, 19.928], [8.548, 5.711, 21.751], [6.062, 7.454, 23.5], [8.375, 7.395, 18.046], [7.434, 3.961, 22.032], [3.413, 0.019, 18.202], [4.769, 2.208, 23.137], [7.862, 0.582, 16.128], [6.023, 2.214, 21.554], [7.046, 5.673, 17.744], [0.813, 7.46, 23.514], [6.024, 9.204, 21.547], [2.185, 3.958, 22.032], [2.186, 0.457, 22.033], [9.665, 5.637, 17.781], [8.972, 1.411, 11.461], [5.635, 5.121, 16.33], [5.106, 1.312, 14.644], [9.843, 7.621, 19.393], [4.692, 1.456, 17.483], [6.436, 1.907, 16.081], [10.064, 2.922, 10.887], [2.938, 6.406, 14.466], [10.468, 6.211, 16.014], [3.539, 1.951, 15.778], [6.047, 9.266, 19.496], [1.97, 2.619, 14.742], [4.647, 0.342, 19.765], [8.556, 9.473, 15.358], [0.576, 2.527, 16.197], [5.471, 7.858, 14.548], [8.914, 5.932, 14.513], [9.48, 7.928, 16.35], [3.967, 4.962, 11.879], [1.848, 0.596, 11.415], [10.353, 0.864, 12.888], [2.498, 0.185, 16.203], [9.893, 3.915, 15.486]]}, "structure_after_r2SCAN": {"cell_angstrom": [10.5, 10.5, 29.0], "elements": "Si O O O O O O Si O Si O O Si O Si Si O O O O O O O Si O Si Si Si O Si O O Si O Si O O O Si Si O O O O O O Si Si O O O O O O Si Si O O O O O Si Si O O O O Si O Si O Si Hf O O Hf O O Hf Hf Hf O O Hf O O Hf O O O O O O Hf Hf O O Hf O O O O O O O O Hf O O Hf O O Hf Hf O O Hf O O O O O O Hf O Hf O O O Hf O O O Hf Hf Hf Hf O O O O O Hf Hf O O Mg O O O Mg Mg Mg Mg Mg Mg O O Mg Mg Mg O O Mg O Mg O O", "tags": "111010101010111010011001010101100011111010010110000111001101001101000001211112221112221121212212111211121112221221221211222121111212212121212222111111111111111111111111", "positions_angstrom": [[7.089, 4.371, 12.097], [0.05, 9.442, 11.663], [1.971, 8.889, 17.666], [4.388, 4.452, 6.319], [2.659, 8.687, 12.038], [7.135, 4.186, 6.252], [2.941, 2.963, 12.004], [8.097, 5.47, 6.627], [5.614, 3.865, 12.026], [2.338, 1.19, 6.063], [6.602, 1.227, 10.057], [5.652, 2.505, 7.696], [5.311, 7.135, 9.85], [6.894, 6.638, 10.075], [8.616, 4.158, 14.536], [0.326, 8.301, 8.688], [4.339, 6.972, 13.059], [5.387, 7.601, 8.297], [7.51, 8.94, 7.23], [6.867, 0.637, 12.635], [7.417, 7.994, 14.307], [2.685, 3.723, 8.031], [7.8, 0.941, 7.821], [1.808, 3.388, 13.175], [9.202, 10.196, 5.675], [7.618, 0.627, 11.193], [0.176, 9.542, 6.006], [4.24, 8.331, 12.2], [9.549, 5.746, 5.926], [3.179, 1.568, 11.234], [9.078, 7.466, 12.278], [5.148, 8.707, 6.035], [6.307, 1.23, 8.468], [0.181, 9.492, 7.62], [1.595, 9.462, 11.116], [7.022, 5.895, 12.739], [9.596, 8.009, 9.69], [4.211, 6.104, 10.321], [7.333, 5.264, 9.35], [5.132, 10.328, 6.291], [8.223, 3.635, 13.032], [1.743, 5.409, 6.091], [5.978, 4.854, 8.533], [2.274, 4.941, 13.274], [0.517, 6.892, 7.898], [3.521, 1.82, 9.691], [8.126, 6.845, 13.426], [0.481, 6.482, 6.324], [0.49, 7.967, 5.538], [2.345, 2.781, 5.606], [3.814, 0.568, 5.746], [5.097, 8.456, 10.844], [1.571, 8.802, 9.646], [0.399, 2.912, 12.546], [2.765, 4.144, 6.461], [6.256, 7.944, 6.966], [7.892, 4.319, 10.593], [4.944, 9.369, 13.35], [8.501, 5.274, 8.203], [4.382, 0.786, 11.904], [6.557, 0.323, 5.628], [7.849, 10.387, 6.559], [5.346, 0.492, 13.149], [7.952, 9.542, 10.969], [1.267, 0.123, 5.434], [0.987, 2.626, 9.667], [5.297, 0.058, 7.917], [2.272, 2.344, 8.776], [1.971, 1.234, 7.647], [5.749, 4.013, 7.142], [7.004, 6.656, 6.347], [9.224, 8.595, 11.139], [10.148, 2.122, 22.799], [4.526, 6.699, 15.736], [4.861, 3.643, 19.104], [0.697, 5.696, 19.11], [9.828, 2.21, 17.489], [3.75, 3.871, 23.226], [2.307, 7.369, 21.704], [4.898, 5.619, 22.792], [3.286, 3.999, 17.868], [7.65, 9.098, 17.638], [4.307, 5.891, 18.297], [10.146, 5.621, 22.808], [6.148, 5.62, 21.207], [6.19, 0.369, 23.173], [0.694, 2.157, 19.105], [2.041, 3.941, 19.585], [8.998, 7.372, 23.234], [1.847, 7.412, 15.456], [9.001, 0.378, 23.234], [2.047, 0.385, 19.431], [8.999, 3.87, 23.229], [4.896, 9.116, 22.798], [0.585, 9.3, 19.138], [0.897, 9.114, 21.222], [7.418, 4.004, 19.552], [8.615, 3.856, 17.892], [7.292, 3.876, 15.442], [0.941, 3.873, 23.172], [7.114, 7.253, 19.49], [4.211, 3.84, 16.109], [10.042, 3.888, 19.339], [3.425, 9.118, 21.41], [9.982, 0.474, 19.472], [10.341, 10.068, 17.228], [1.038, 9.345, 15.768], [8.677, 2.122, 21.41], [0.941, 0.371, 23.172], [7.563, 7.371, 21.7], [7.256, 2.264, 17.668], [3.749, 7.369, 23.225], [10.148, 9.12, 22.809], [6.032, 5.486, 19.191], [8.676, 9.123, 21.423], [3.422, 5.62, 21.409], [8.522, 0.497, 17.783], [0.904, 2.12, 21.217], [4.552, 8.742, 17.806], [7.319, 0.431, 19.515], [0.896, 5.624, 21.22], [3.428, 2.118, 21.416], [6.19, 3.876, 23.172], [5.819, 1.849, 19.109], [3.75, 0.367, 23.228], [3.212, 7.269, 17.349], [10.428, 10.276, 14.375], [1.997, 2.407, 17.458], [1.875, 5.521, 17.378], [7.564, 0.372, 21.706], [2.065, 7.224, 19.524], [8.675, 5.622, 21.419], [6.189, 7.366, 23.168], [8.466, 7.312, 17.748], [7.561, 3.872, 21.7], [3.49, -0.03, 17.926], [4.896, 2.119, 22.805], [7.919, 0.543, 15.836], [6.15, 2.126, 21.222], [7.102, 5.626, 17.426], [0.94, 7.372, 23.182], [6.15, 9.115, 21.215], [2.312, 3.869, 21.7], [2.313, 0.368, 21.701], [9.722, 5.567, 17.488], [9.021, 1.38, 11.329], [5.72, 5.053, 16.021], [5.136, 1.326, 14.473], [9.969, 7.549, 19.078], [4.763, 1.42, 17.229], [6.494, 1.872, 15.836], [10.002, 2.978, 10.788], [3.06, 6.288, 14.396], [10.639, 6.156, 15.802], [3.576, 1.916, 15.558], [6.136, 9.182, 19.171], [2.007, 2.524, 14.519], [4.713, 0.27, 19.496], [8.65, 9.414, 15.159], [0.625, 2.302, 15.928], [5.494, 7.879, 14.555], [8.991, 5.804, 14.364], [9.646, 7.876, 16.071], [3.978, 4.901, 11.796], [1.866, 0.558, 11.38], [10.444, 0.904, 12.726], [2.594, 0.12, 15.922], [9.957, 3.731, 15.283]]}, "run_times": ["melt and quench of 2 cells with the learned potential PET-MAD, 64 runs (168 atoms): 2,048 to 5,435 s each on 4 vCPUs (AMD EPYC, Intel Xeon).", "r²SCAN relaxation, 128 runs (168 atoms): 111 to 1,016 s each on 16 vCPUs (AMD EPYC, Intel Xeon).", "HSE06 single point, 4 runs (168 atoms): 385 to 671 s each on 16 vCPUs (AMD EPYC, Intel Xeon)."]}